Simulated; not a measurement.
{"formula": "KTl2RuBr8", "space_group": "P2/m", "property": "Bader charges", "method": {"name": "r²SCAN+rVV10, with Bader's analysis of the density", "program": "our DFT code", "known_error": "In our tests on over 100 crystals, our DFT code's and VASP's mean charges of an element differed by 0.01 e in the median, and by about 0.3 e at most, in perchlorates, where our DFT code's match a calculation with all the electrons."}, "notes": ["Sites are numbered by element in the order of the structure's list, and are given only where an element's atoms differ by 0.05 e or more.", "A Bader charge is not an oxidation state: in a salt it's usually smaller, and in an alloy it also counts how the atoms share the space.", "Our own script averages the atoms' charges, and gives any maximum of the density on a bond between two like atoms of a non-metal or metalloid to those atoms.", "Electrons between the atoms, as in an electride, count as an atom's unless the density has a maximum there.", "The values leave out spin–orbit coupling."], "caution": "The crystal's structure or ground state is in some doubt; see the notes after the results.", "values": {"mean_charges_e": {"K": 0.84, "Tl": 0.86, "Ru": 0.89, "Br": -0.43}, "charges_of_unlike_sites_e": {"Br1": -0.54, "Br2": -0.35, "Br3": -0.41}, "mean_basin_volumes_Å3": {"K": 21.6, "Tl": 25.1, "Ru": 14.6, "Br": 35.0}}, "structure": {"cell": {"a": 6.213, "b": 8.898, "c": 7.105, "beta": 110.8}, "sites": [["K", "1a", 0, 0, 0], ["Tl", "2k", 0, 0.251, 0.5], ["Ru", "1b", 0, 0.5, 0], ["Br", "2m", 0.3013, 0, 0.7042], ["Br", "2n", 0.2445, 0.5, 0.7916], ["Br", "4o", 0.2501, 0.3037, 0.2263]], "relaxed_in": "r²SCAN+rVV10", "starting_structure": "a calculated one from the Alexandria database"}, "ground_state": {"method": "r²SCAN+rVV10", "program": "our DFT code", "energy_above_hull_meV_per_atom": 70, "magnetic_order": "none"}, "notes_on_the_results": {"notes": ["The remaining notes are on the crystal's structure and ground state.", "The crystal's strongest bonds, judged by their lengths, formed layers before its relaxation, and now form a three-dimensional network.", "In our runs, under 1% of the halogen-rich crystals that began from a measured structure were metals without moments. So the real crystal may distort, split its valences or take moments, and have a gap, though HSE06 seldom opened one in such a metal's own structure."]}, "run_times": {"this_property": ["Our DFT code, r²SCAN+rVV10 single point with Bader charges (12 atoms, 252 k-points): 55 s on 16 vCPUs (Intel Xeon)."]}}